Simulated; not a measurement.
{"formula": "Ca2Cu4In3", "space_group": "Cmce", "property": "electric field gradients and quadrupole couplings", "method": {"name": "r²SCAN", "program": "dft", "known_error": "In our tests on 74 crystals, 83 quadrupole couplings of various elements lay typically 10% from the measured ones, and within 25% four times in five, though small ones can be far off."}, "notes": ["The gradients are for atoms at rest. Vzz is the tensor's principal value of largest size. A coupling is the size of eQVzz/h, for the isotope's tabulated quadrupole moment Q (Stone, IAEA, INDC(NDS)-0833, 2021). A site's number counts its element's sites in the structure's order.", "Spin–orbit coupling is left out, which can move the gradients at and beside In. In our tests it moved some heavy elements' by next to nothing, and Bi's in Bi₂Se₃ by over half.", "At Ca, In1 and In2, a coarser mesh of k-points may change the gradient by up to a quarter, or by 0.04 × 10²¹ V/m² where it is small."], "caution": "Some of these results are doubtful; see the notes after them.", "structure": {"cell": {"a": 5.972, "b": 16.802, "c": 7.055}, "sites": [["Ca", "8f", 0, 0.0986, 0.4039], ["Cu", "8e", 0.25, 0.42, 0.25], ["Cu", "8f", 0, 0.1575, -0.0071], ["In", "4a", 0, 0, 0], ["In", "8e", 0.25, 0.2568, 0.25]], "relaxed_in": "r²SCAN", "starting_structure": "a guess, made by putting other elements into a known structure and scaling its cell"}, "values": {"sites": {"Ca": {"Vzz_1e21_V_per_m2": 1.61, "asymmetry": 0.23, "isotope": "43Ca", "quadrupole_coupling_size_MHz": 1.58, "highest_NQR_line_MHz": 0.338}, "Cu1": {"Vzz_1e21_V_per_m2": 6.18, "asymmetry": 0.08, "Vzz_axis": "at 84° to its shortest bond (to Cu)", "isotope": "63Cu", "quadrupole_coupling_size_MHz": 32.9, "highest_NQR_line_MHz": 16.5}, "Cu2": {"Vzz_1e21_V_per_m2": 0.87, "asymmetry": 0.25, "Vzz_axis": "at 59° to its shortest bond (to Cu)", "isotope": "63Cu", "quadrupole_coupling_size_MHz": 4.63, "highest_NQR_line_MHz": 2.34}, "In1": {"Vzz_1e21_V_per_m2": -6.43, "asymmetry": 0.96, "isotope": "115In", "quadrupole_coupling_size_MHz": 120, "highest_NQR_line_MHz": 18.4}, "In2": {"Vzz_1e21_V_per_m2": -9.96, "asymmetry": 1.0, "isotope": "115In", "quadrupole_coupling_size_MHz": 186, "highest_NQR_line_MHz": 28.3}}}, "ground_state": {"method": "r²SCAN", "program": "dft", "energy_above_hull_meV_per_atom": 115, "magnetic_order": "none"}, "notes_on_the_results": {"notes": ["By Löwdin's projections, Cu1's d orbitals hold 9.77 electrons, and dxy + dx²−y² − (dxz + dyz)/2 − dz² is −0.01, with z along the axis of Vzz; Cu2's d orbitals hold 9.75 electrons, and dxy + dx²−y² − (dxz + dyz)/2 − dz² is +0.01, with z along the axis of Vzz. These counts move charge from anions to cations, so they compare only between sites with like neighbours, and to about 0.03 electron. A positive imbalance makes Vzz more positive, but uneven p orbitals, which aren't counted, often outweigh it.", "Where the asymmetry is near 1, Vzz's sign and axis say little.", "The remaining notes are on the crystal's structure and ground state.", "The crystal's relaxation moved far from the starting structure."]}, "run_times": {"this_property": ["r²SCAN single point with electric field gradients, 2 runs (18 atoms): 14 s (240 k-points) and 22 s (576 k-points) on 16 vCPUs (AMD EPYC).", "r²SCAN single point (18 atoms, 240 k-points): 15 s on 16 vCPUs (AMD EPYC).", "Together these used 14 vCPU-minutes."]}}